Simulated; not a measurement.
{"formula": "LiNiCoF6", "space_group": "P4_2nm", "property": "effective masses", "method": {"name": "r²SCAN+U without spin–orbit coupling or phonons, as the bare bands' conductivity masses, averaged over each edge's carriers at 300 K", "program": "The DFT code and BoltzTraP2 26.3.1"}, "notes": ["A carrier's mass is the harmonic mean over directions.", "The distance to the next band is the least at one k-point, among the states within 0.1 eV of the edge.", "The moments are held in their order, which a real crystal may have lost at 300 K. Another order, even of nearly the same energy, can halve or double a heavy mass.", "Values are capped at 50 mₑ. A heavier mass is only rough, and the interpolation's noise can make it far too light.", "These masses can depend strongly on the U, and with the same U two codes differed by a quarter in one of our tests. Real carriers in such a crystal may hop as small polarons, which are left out.", "The remaining notes are on the crystal's structure and ground state.", "In our tests on five chlorides and bromides, the gap in r²SCAN with a U was up to 1.5 eV too narrow. We have tested no fluoride, whose gap may be several eV too narrow.", "r²SCAN+U can choose the wrong magnetic order, or give one to a crystal that really has none."], "caution": "Some of these results are doubtful; see the notes after them.", "structure": {"cell": {"a": 4.588, "c": 9.087}, "sites": [["Li", "2a", 0, 0, 0], ["Ni", "2a", 0, 0, 0.3365], ["Co", "2a", 0, 0, 0.6698], ["F", "4c", 0.1956, 0.1956, 0.5077], ["F", "4c", 0.1964, 0.1964, 0.8309], ["F", "4c", 0.2099, 0.2099, 0.172]], "relaxed_in": "r²SCAN+U (U = 2.4 eV on Ni and 2.3 eV on Co)", "starting_structure": "a calculated one from the Materials Project"}, "values": {"electron_mass_mₑ": 36, "electron_masses_by_direction_mₑ": {"in the ab plane": 24, "along c": "over 50"}, "electron_density_of_states_mass_mₑ": 22, "effective_density_of_conduction_states_at_300_K_per_cm3": 2.6e+21, "conduction_bottom_at": "A", "distance_to_the_next_conduction_band_of_its_spin_eV": 0.17, "hole_mass_mₑ": 9.8, "hole_masses_by_direction_mₑ": {"in the ab plane": 9.6, "along c": 10}, "hole_density_of_states_mass_mₑ": 8.2, "effective_density_of_valence_states_at_300_K_per_cm3": 5.9e+20, "valence_top_at": "Γ", "distance_to_the_next_valence_band_of_its_spin_eV": 0.01}, "ground_state": {"method": "r²SCAN+U", "program": "dft", "energy_above_hull_meV_per_atom": 0, "magnetic_order": "antiferromagnetic"}, "notes_on_the_results": {"notes": ["Electrons, whose edge lies at A: 24.1 mₑ in the ab plane and 2700 along c, with a harmonic mean of 35.9. Their density-of-states mass, with all bands and valleys, is 22.0 mₑ. At the edge's own wavevector, the next band of its spin lies 0.29 eV higher. Among the states within 0.1 eV of the edge, that vertical distance falls to about 0.17 eV."], "on_the_method": {"known_error": "We have no test on magnets or on bands as narrow as its electrons' and holes', whose masses depend strongly on the functional and the U, and whose real carriers often hop as small polarons."}}, "run_times": {"this_property": ["r²SCAN+U single point with band energies, 5 runs (18 atoms, 192 k-points, spin-polarised): from 21 s (bands at 1 k-point) to 2.0 min (bands at 237 k-points) on 16 vCPUs (Intel Xeon), summing to 6.2 min.", "BoltzTraP2, band interpolation and Boltzmann transport (18 atoms, 14 bands, 261 irreducible k-points): 8 s on 4 vCPUs (Intel Xeon).", "Together these used 1.7 vCPU-hours."]}}